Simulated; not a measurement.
{"formula": "Y4BiSeS2", "space_group": "P2/m", "property": "relaxed structure and formation energy", "method": {"name": "r²SCAN", "program": "dft", "known_error": "On compounds other than oxides and halides in our tests, it missed measured formation enthalpies by 0.06 eV per atom and volumes by 1.6% on average. Its competing phases and elements may have used any of our builds. Put on one zero, their energies agreed within 0.13 meV per atom in nine of ten, but about one magnetic run in fifty ended in another state."}, "notes": ["A learned potential took the relaxation's first steps, and DFT finished it. No distortion of lower symmetry was looked for, except any that an order of spins or orbitals brings, so the crystal may be unstable against one.", "The values with spin–orbit coupling rest on a further run, with no atom moved. All the others leave it out.", "The hull is built from a list of measured and predicted phases of these elements, in the same method. Most of those were relaxed by a learned potential and then loosely by DFT, which in a few left the potential's cell as it was.", "In our tests the cohesive energies of 22 transition metals missed by 0.4 eV per atom on average, and a compound carries its elements' errors in proportion.", "Without spin–orbit coupling, which lowers free atoms of Tl, Pb, Bi and Po, the cohesive energy is too high.", "The states at the Fermi level are averaged over about 0.1 eV.", "A label such as Y1 counts that element's sites, in the structure's order.", "Our list of phases has no other structure of this formula, so none was compared."], "values": {"formation_energy_eV_per_atom": -1.872, "energy_above_hull_meV_per_atom": 53, "cohesive_energy_eV_per_atom": 5.27, "band_gap_eV": 0.0, "states_at_fermi_level_per_eV_per_atom": 0.35, "unenhanced_sommerfeld_coefficient_mJ_per_K2_per_mol_of_atoms": 0.81, "density_g_per_cm3": 6.04, "volume_Å3_per_atom": 24.3, "magnetic_order": "none", "formation_energy_with_spin_orbit_eV_per_atom": -1.867, "band_gap_with_spin_orbit_eV": 0.0, "states_at_fermi_level_with_spin_orbit_per_eV_per_atom": 0.35, "dimensions_of_bonding": 3, "is_polar": false, "nearest_neighbours_Å": {"Y–S": 2.74, "Y–Se": 2.98, "Y–Bi": 3.05}, "neighbours": {"Y1": "3 S (1 at 2.75 and 2 at 2.82 Å), 2 Se at 2.98 Å and 1 Bi at 3.05 Å", "Y2": "3 S (2 at 2.74 and 1 at 2.83 Å), 1 Se at 2.98 Å, 2 Bi at 3.06 Å and 1 Y at 3.68 Å [YS₃Se, with angles of 92, 94, 96 and 171°]", "Bi": "6 Y (2 at 3.05 and 4 at 3.06 Å) [octahedron, angles 83 to 97°]", "Se": "6 Y at 2.98 Å", "S1": "6 Y (4 at 2.82 and 2 at 2.83 Å)", "S2": "6 Y (4 at 2.74 and 2 at 2.75 Å)"}, "lowest_mixture_of_other_formulas": [{"formula": "Y4SeS3", "space_group": "P6_3/mmc", "share_of_atoms": 0.5, "formation_energy_eV_per_atom": -2.21, "structure_is_from": "Alexandria"}, {"formula": "YBi", "space_group": "Fm-3m", "share_of_atoms": 0.25, "formation_energy_eV_per_atom": -1.128, "structure_is_from": "the Materials Project"}, {"formula": "Y2SeS", "space_group": "R-3m", "share_of_atoms": 0.25, "formation_energy_eV_per_atom": -2.153, "structure_is_from": "Alexandria"}], "energy_above_that_mixture_meV_per_atom": 53}, "structure": {"cell": {"a": 7.053, "b": 4.069, "c": 7.168, "beta": 109.07}, "sites": [["Y", "2m", 0.2499, 0, 0.7242], ["Y", "2n", 0.2704, 0.5, 0.2832], ["Bi", "1a", 0, 0, 0], ["Se", "1e", 0.5, 0.5, 0], ["S", "1f", 0, 0.5, 0.5], ["S", "1g", 0.5, 0, 0.5]], "relaxed_in": "r²SCAN", "before_relaxation": {"source": "a calculated one from the Alexandria database", "space_group": "P2/m", "cell": {"a": 7.062, "b": 4.074, "c": 7.215, "beta": 108.95}, "sites": [["Y", "2m", 0.2488, 0, 0.7225], ["Y", "2n", 0.271, 0.5, 0.2851], ["Bi", "1a", 0, 0, 0], ["Se", "1e", 0.5, 0.5, 0], ["S", "1f", 0, 0.5, 0.5], ["S", "1g", 0.5, 0, 0.5]]}}, "notes_on_the_results": {"notes": ["Through its 2 Se and 3 S, Y1 shares edges with 8 Y, and corners with 9 Y (Y–S/Se–Y 95 to 180°). Through its 1 Se and 3 S, Y2 shares edges with 5 Y, and corners with 10 Y (Y–S/Se–Y 95 to 180°). That count leaves out Bi.", "The formation energy is relative to hcp Y (ferromagnetic in r²SCAN, unlike the real metal; the moments lower that metal by about 40 meV per Y atom), rhombohedral Bi, trigonal Se and orthorhombic S₈.", "No lower state came from starting with parallel spins."]}, "run_times": {"relaxation_and_ground_state": ["The learned potential PET-MAD, first guess at the structure, which DFT may not use (8 atoms): 10 s on 4 vCPUs (AMD EPYC).", "r²SCAN single point, 4 runs (8 atoms): from 10 s (168 k-points, light settings) to 17 s (168 k-points, spin-polarised, light settings) on 4 vCPUs (AMD EPYC), summing to 59 s.", "r²SCAN single point (8 atoms, 432 k-points): 10 s on 16 vCPUs (AMD EPYC).", "r²SCAN relaxation, 2 runs (8 atoms): 9 s (224 k-points, 5 steps) and 15 s (432 k-points, 4 steps) on 16 vCPUs (AMD EPYC).", "r²SCAN single point with band energies (8 atoms, 240 k-points, bands at 324 k-points): 11 s on 16 vCPUs (AMD EPYC).", "r²SCAN single point with density of states (8 atoms, 96 k-points, 768-point k-mesh for the density of states): 17 s on 16 vCPUs (Intel Xeon).", "r²SCAN+SOC single point with density of states (8 atoms, 96 k-points, 768-point k-mesh for the density of states): 28 s on 16 vCPUs (AMD EPYC).", "Together these used 29 vCPU-minutes."]}}